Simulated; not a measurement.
{"formula": "BaFe2S3", "space_group": "Pm", "property": "core-level shift in X-ray photoemission", "of": {"line": "Ba 3d", "reference": "barium, in space group 229"}, "method": {"name": "r²SCAN without spin–orbit coupling, with a core electron taken out of one atom in a supercell of 48 atoms, and the valence electrons relaxed (ΔSCF). Our own script subtracts the reference crystal's result", "program": "VASP 6.6.1, with our DFT code and pydefect 0.10.1 for a charged supercell's images", "known_error": "Our only tests on magnets were ten lines of Fe, Co, Ni, NiO, Co₃Sn₂S₂, CuBi₂O₄ and VN (to which r²SCAN gives moments), of which divalent Cu's lay 1.5 eV below the measured one, and the others from 0.7 below to 0.4 above, while in ionic oxides without moments most lines were about 1 eV too high."}, "notes": ["The spins were started in the crystal's antiferromagnetic order. The reference, barium, is calculated with no moments allowed, so any shift includes what the moments themselves do.", "The hole leaves the supercell charged. The screening part includes a correction of +0.19 eV for its periodic images, with the electrons' permittivity of 6.2 to 15.2 that our DFT code gives in PBEsol+U.", "Counted from the valence band's top, as the known error's measurements of such crystals are too, a shift tells as much of that top as of the atom's charge. Counted from the Fermi level, as most spectra are, the line would lie higher by up to that top's real distance from the conduction band. The top is r²SCAN's, whose error differs between kinds of state, so a small shift between two crystals with unlike tops may be the functional's.", "The sites of Ba are numbered as the structure lists them, and a value without a site is the mean over its atoms.", "A positive shift is a higher binding energy than the reference's. The initial-state part is from the level's depth in the ground state, and the screening part is positive where the hole is screened less well than in the reference. Satellites, vibrations and surfaces are left out.", "The level's depth is from the crystal's own cell, and the screening part from two runs of the supercell with the same settings, with the hole and without. There the hole's atom is a species of its own, and the others may have softer PAW files.", "The reference was calculated at its measured structure.", "The remaining notes are on the crystal's structure and ground state.", "The crystal's structure is within 0.1 Å of space group Amm2.", "r²SCAN can choose the wrong magnetic order, or give one to a crystal that really has none."], "caution": "The crystal's structure or ground state is in some doubt; see the notes after the results.", "structure": {"cell": {"a": 7.314, "b": 5.238, "c": 7.32, "beta": 106}, "sites": [["Ba", "1a", 0, 0, 0], ["Ba", "1b", 0.3894, 0.5, 0.6129], ["Fe", "2c", 0.5454, 0.2394, 0.1621], ["Fe", "2c", 0.8427, 0.2397, 0.4551], ["S", "1a", 0.105, 0, 0.4717], ["S", "1a", 0.5231, 0, 0.8986], ["S", "1a", 0.5645, 0, 0.4422], ["S", "1b", 0.2905, 0.5, 0.1378], ["S", "1b", 0.8065, 0.5, 0.1934], ["S", "1b", 0.871, 0.5, 0.711]], "relaxed_in": "r²SCAN", "starting_structure": "a measured one from the Crystallography Open Database"}, "values": {"binding_energy_from_the_valence_band_top_eV": 780.47, "binding_energy_shift_eV": -0.03, "initial_state_part_eV": -1.34, "screening_part_eV": 1.31, "binding_energy_from_the_valence_band_top_by_site_eV": {"Ba1": 780.62, "Ba2": 780.33}, "binding_energy_shift_by_site_eV": {"Ba1": 0.12, "Ba2": -0.17}, "initial_state_part_by_site_eV": {"Ba1": -1.2, "Ba2": -1.48}, "screening_part_by_site_eV": {"Ba1": 1.31, "Ba2": 1.3}, "counted_from": "the valence band's top", "reference_counted_from": "the Fermi level"}, "ground_state": {"method": "r²SCAN", "program": "our DFT code", "energy_above_hull_meV_per_atom": 0, "magnetic_order": "antiferromagnetic"}, "notes_on_the_results": {"notes": ["The remaining notes are on the crystal's structure and ground state.", "The crystal's relaxation began in space group Cmcm with 12 atoms in the primitive cell, and didn't keep that symmetry.", "Without a U, the gap in r²SCAN of a compound with moments on an open d shell can be several times too narrow."]}, "run_times": {"this_property": ["Our DFT code, PBEsol+U DFPT permittivity and Born charges with their ground state (24 atoms, 60 k-points, 144-point k-mesh for the field's response in a reduced basis, spin-polarised): 16 min on 32 vCPUs (AMD EPYC).", "pydefect, image-charge correction: 2 s on 4 vCPUs (Intel Xeon).", "Its runs, timed or not, include those on its reference."]}}